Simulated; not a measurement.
{"formula": "ZnGa2S4", "space_group": "I-4", "property": "point defect", "of": {"defect": "interstitial Ga"}, "method": {"name": "r²SCAN supercell at one k-point, searched from several starting structures in PBEsol, corrected for its size, and set against HSE06's band edges", "program": "VASP 6.6.1, with our DFT code for the band edges and the permittivity, and pydefect 0.10.1 for the correction", "known_error": "This sort of defect wasn't checked systematically, but donors' levels deeper than 0.1 eV were 0.4 eV from measured ones on average, and anion vacancies' 0.6 eV; formation energies were 0.5 eV off for Schottky and Frenkel pairs, nearly all in halides, and a like calculation of neutral oxygen vacancies was 0.8 eV off."}, "notes": ["Charges from +3 to −1 were calculated, in a supercell of 56 atoms whose images lie 10.6 Å apart. There, at one mean-value k-point, away from Γ, VASP relaxed 24 defect structures with PBEsol, and then, with r²SCAN, the best at each charge that the defect held. A relaxation stops, often at its first step in the second functional, once it is predicted to gain under 4 meV more in the first or 8 meV in the second, and that gain is counted. One that runs out of steps may have up to 50 meV left. The size correction (after Kumagai and Oba) uses a static permittivity of 8.4 to 8.9 by axis.", "The remaining notes are on the crystal's structure and ground state.", "The gap in r²SCAN is typically 20 to 30% too narrow, by our tests."], "caution": "Some of these results are doubtful; see the notes after them.", "values": {"host_band_gap_eV": 3.54, "stable_charges": [3, 1, 0, -1], "transition_levels": [{"charges": "+3/+1", "above_valence_band_eV": 2.25, "below_conduction_band_eV": 1.3}, {"charges": "+1/0", "above_valence_band_eV": null, "below_conduction_band_eV": null}, {"charges": "0/-1", "above_valence_band_eV": 3.24, "below_conduction_band_eV": 0.3}], "formation_energy_with_fermi_level_at_valence_band_top_eV": {"+3": -3.89, "+2": -1.45, "+1": 0.6, "0": null, "-1": 6.93}, "formation_energy_with_fermi_level_in_mid_gap_eV": 1.42, "growth_for_these_energies": {"favours_the_defect": "most", "chemical_potentials_from_elements_at_0_K_eV": {"Ga": -0.39}, "in_equilibrium_with": ["solid ZnS from the Materials Project", "solid GaS from the Materials Project"]}, "opposite_growth": {"chemical_potentials_from_elements_at_0_K_eV": {"Ga": -2.14}, "in_equilibrium_with": ["elemental S", "solid ZnS from the Materials Project"], "adds_to_formation_energy_eV": 1.75}, "unpaired_electrons": {"+3": 0, "+1": 0, "0": null, "-1": 0}}, "structure": {"cell": {"a": 5.311, "c": 10.399}, "sites": [["Zn", "2a", 0, 0, 0], ["Ga", "2b", 0, 0, 0.5], ["Ga", "2c", 0, 0.5, 0.25], ["S", "8g", 0.241, 0.2503, 0.6301]], "relaxed_in": "r²SCAN", "starting_structure": "a calculated one from the Materials Project"}, "ground_state": {"method": "r²SCAN", "program": "our DFT code", "energy_above_hull_meV_per_atom": 0, "magnetic_order": "none"}, "notes_on_the_results": {"notes": ["Aligned by the mean electrostatic potential, HSE06's valence-band top lies 0.41 eV below r²SCAN's, and its conduction-band bottom 0.20 eV above r²SCAN's, whose gap is 2.93 eV with the supercell's settings. Unless it is said below, a deep level stays put while those edges move, so its depth changes by that edge's shift.", "The level (+3/+1) takes more than one electron at once (negative U), and there the charge +2 lies 0.20 eV higher.", "At a charge of +3, it has 4 S at 2.27 to 2.36 Å, and one Zn atom has moved 3.7 Å away from it. At a charge of +1, it has 3 S at 2.47 to 2.50 Å, 1 Zn at 2.81 Å and 2 Ga at 2.84 to 2.91 Å. At a charge of 0, with one unpaired electron and 49% of the atoms' spin on two Ga, it has 3 S at 2.29 to 2.54 Å and 1 Ga at 2.42 Å, and one S atom has moved 0.9 Å away from it. At a charge of −1, it has 3 S at 2.32 to 2.69 Å and 2 Ga at 2.41 to 2.63 Å, and one S atom has moved 1.0 Å off its site.", "From its element at 0 K, whatever else that would form, it costs 0.39 eV less.", "At a charge of +1 the defect can capture a hole from the valence-band top, which frees 2.05 eV. Its luminescence isn't settled, since the runs of the two charges have the added atom or a neighbour in quite different places, which may be other forms, or only other sites of the same kind, so these numbers are only for information. The atoms then move, and give 1.13 eV to phonons, so the emission peaks at 0.92 eV. Of that relaxation, 0.10 eV is the correction for the cell's size, mostly for the ions' polarisation beyond it. The motion and its forces are only those within the cell. By the forces that set off that motion, the phonons' mean energy is 22 meV, and so the Huang–Rhys factor is 51. That makes the band 0.37 eV wide at half its height in the cold, and 0.59 eV at 300 K. The two states' parabolas cross 0.19 eV up, which is the classical barrier to capture without light. Any error in HSE06's gap passes into these energies. This capture is at the level (+2/+1), 2.05 eV above the valence-band top and 1.49 eV below the conduction-band bottom. That isn't among the levels above, since the state at a charge of +2 misses being stable by 0.20 eV where it comes nearest. In that state, with one unpaired electron and 39% of the atoms' spin on one Ga, it has 4 S at 2.40 to 2.50 Å, and one Zn atom has moved 3.8 Å away from it. The atoms' path between the two charges isn't known, so the phonons' energy, the Huang–Rhys factor and the barrier can't be trusted. In our tests in GaN, this method's emission peaks were 0.15 to 0.9 eV too low.", "At charges of +3, +1 and −1, seven of the structures began with this Ga exchanged with a nearby Zn. Low-lying results were relaxed at neighbouring charges too. The promising ones were relaxed with r²SCAN too, and were to count only where they lay over 0.05 eV below the best other structure. In VASP's runs with r²SCAN, those led to a lower structure than the rest of the search did, by 0.46 eV at +3 and 0.16 eV at +2. At +3 and +2 this Ga has taken the place of one Zn, and lies 0.10 to 0.13 Å from that site. So the defect is there really Ga on Zn's site, with an interstitial Zn 3.81 to 3.84 Å away. At +3 that Zn has 4 S at 2.31 to 2.35 Å. No barrier between the forms was calculated, so a higher one may persist, with other levels. Not every stable charge has that form, and a level between two forms holds only in equilibrium, since the atoms have to change places. Once this Ga has the site of one Zn, and that atom lies about 4.1 Å away or more, the two are taken as separate defects, and aren't counted here. In PBEsol such a pair lies below the structure that is counted, by about 0.1 eV at +3, with the Zn 6.5 Å away. So there, and perhaps at other charges, the defect is only metastable. Once it has parted, its energies, levels and stable charges would be those two defects', and not these.", "Where this defect's charge is +3 or +2, an atom has left its site, or a carrier lies some way off, so the defect has no clear centre. The size correction's point charge is then put at whichever of several places, among the defect's parts, makes the correction largest. One point charge describes so extended a defect only roughly, so those energies and their levels are less sure.", "With the Fermi level near enough to the valence-band top its energy is below zero, so it would form until it had pushed the Fermi level back.", "The size correction reaches 2.2 eV, so the energy at a charge of +3 is less sure. The charge 0 is stable by only 0.08 eV, which is within this method's error, so it may not be stable at all. Each charge's spin was chosen at a k-point that splits degenerate levels, and in PBEsol unless another came close there, so a higher one may be the true one. Only its likeliest places were calculated, so a lower one may have been missed. Only the nearest neighbours are listed, so longer bonds may be left out. HSE06 often makes so wide a gap too narrow, by a few tenths of an eV or, in the widest, by over 2 eV, so levels may lie further from one edge or both than is given, and one just inside the true gap may be missed. The edges' error also passes into the formation energies of charged states, and of those with a shallow or localised carrier.", "At some charges this defect may be lower with a carrier that traps itself beside it, since such a trap wasn't sought at every charge. So the values that this is likeliest to change aren't given, and the others are for the structures that were found."]}, "run_times": {"this_property": ["Our DFT code, r²SCAN single point (7 atoms, 75 k-points): 6 s on 4 vCPUs (AMD EPYC).", "Our DFT code, HSE06 single point with band energies (7 atoms, 75 k-points, bands at 3 k-points): 35 s on 16 vCPUs (AMD EPYC).", "Our DFT code, r²SCAN single point with band energies (7 atoms, 128 k-points, bands at 4 k-points): 7 s on 4 vCPUs (AMD EPYC).", "Our DFT code, r²SCAN DFPT Γ-point phonons, permittivity and Born charges with their ground state (7 atoms, 5×5×5 k-mesh, further k-points of its own for the field's response): 15 s on 16 vCPUs (AMD EPYC).", "pydefect, finite-size charge corrections, 28 runs: 2 to 4 s each on 4 vCPUs, summing to 84 s.", "Its runs, timed or not, include those on the perfect crystal, and any on an element, but not those behind its hull of competing phases."]}}